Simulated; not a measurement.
{"formula": "Ti2V2Ga", "space_group": "C2/m", "property": "altermagnetism and spin splitting", "method": {"name": "r²SCAN", "program": "dft", "known_error": "Its classing of a given order agreed with a second analysis for all 137 antiferromagnets in our tests, so it is as sure as the calculated order and structure."}, "notes": ["The remaining notes are on the crystal's structure and ground state.", "r²SCAN can give a metal moments that are too large, or that the real one lacks, and can choose the wrong order."], "values": {"is_altermagnet": false, "largest_spin_moment_within_a_sphere_μB": 1.22}, "structure": {"cell": {"a": 13.072, "b": 4.194, "c": 2.807, "beta": 93.21}, "sites": [["Ti", "4i", 0.3926, 0, 0.5399], ["V", "4i", 0.2062, 0, 0.8479], ["Ga", "2a", 0, 0, 0]], "relaxed_in": "r²SCAN", "starting_structure": "a calculated one from the Alexandria database"}, "ground_state": {"method": "r²SCAN", "program": "dft", "energy_above_hull_meV_per_atom": 89, "magnetic_order": "antiferromagnetic"}, "notes_on_the_results": {"notes": ["In the calculated order, spins are opposed in all of the V–V pairs at 2.52 Å and in all at 2.81 Å. The real crystal's pattern can be another.", "It isn't an altermagnet, since a translation takes one spin's atoms to the other's, which makes the two spins' bands the same at every k-point. None of the orders that were searched is one."]}}